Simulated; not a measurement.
{"material": "amorphous SiO₂/largely crystalline HfO₂ with an oxide layer of 75% Mg and 25% Sr", "family": "dipole layers between amorphous silica and largely crystalline hafnia", "design": {"dopant": "Sr", "codopant": "Mg", "share": 75}, "added_cations_1e14_per_cm2": {"Mg": 5.44, "Sr": 1.81}, "method": "Learned potentials made this structure. NEP89 quenched the two films, and PET-MAD relaxed them, and then, with every mass set to 25 u, melted the middle of the stack at 5000 K, held it at 3200 K for 4.5 ps, cooled it to 1400 K in 9 ps and then to 100 K, and relaxed it. r²SCAN at 500 eV (PAW, Γ point, dipole correction) then relaxed it for up to 12 steps, towards 0.12 eV/Å. Atoms tagged 0 stayed where the potentials put them, and those tagged 2 moved as one body. The undoped stacks' and crystalline oxides' values were calculated beforehand in the DFT code, with the same PAW files. A threshold shift is the vacuum step of a blank, which is the same stack with a layer of HfO₂, less this stack's.", "check_against_measurements": "This method missed its check: for six elements, differences between mean shifts were 0.32 V off, where 0.25 was allowed and predicting no change gives 0.44. That supports a large change's direction, and not its size. The other quantities are unchecked. Measured with Sr alone, in other stacks: the most negative of five caps of unknown dose (Kirsch et al., Applied Physics Letters, 2008), whose shifts were 0.25 to 0.6 V in size (Sivasubramani et al., VLSI Symposium 2007).", "limits": "There is no silicon channel, gate metal or fixed charge, and the layer was put at the interface by hand. The potentials have no explicit long-range electrostatics. PET-MAD's energies favour large dipoles more than r²SCAN's do, so it probably exaggerates differences between layers. The slab's free faces can set its gap. The melt's height is fixed by an assumed volume for each oxide, which the added thickness mostly repeats.", "note": "This is one small glass. Its step scatters from glass to glass by 0.6 to 1.2 V, depending on the layer, so only the mean of many is a prediction. A state's shares are as the DFT code divides it among the atoms, and another division would give other shares.", "zero_of_the_shifts": "The blank only adds HfO₂ to HfO₂, which should shift nothing, yet its vacuum step lies 0.26 ± 0.05 V from that of the stack with no layer, for an unknown cause. So the zero of these shifts is unsure by about that much, and those from the blank were mostly more negative than the measured ones.", "threshold_shift_of_all_cells_V": {"mean": -0.595, "standard_error": 0.08, "cells": 128, "mean_from_the_stack_with_no_layer": -0.33}, "r2SCAN": {"vacuum_step_hafnia_less_silica_eV": -1.133, "slab_gap_eV": 4.461, "highest_filled_state_shares": {"O": 0.95, "Si": 0.0, "Hf": 0.05, "Mg": 0.0, "Sr": 0.0}, "lowest_empty_state_shares": {"O": 0.46, "Si": 0.0, "Hf": 0.53, "Mg": 0.01, "Sr": 0.0}, "threshold_shift_V": -0.162, "largest_force_left_eV_per_angstrom": 0.11, "dopants": {"Mg": {"effective_coordination_number": 4.4, "oxygen_bond_angstrom": 2.014, "share_of_its_oxygens_on_Si": 0.67, "share_of_its_oxygens_on_Hf": 0.48}, "Sr": {"effective_coordination_number": 4.63, "oxygen_bond_angstrom": 2.568, "share_of_its_oxygens_on_Si": 0.44, "share_of_its_oxygens_on_Hf": 0.67}}, "Si_O_Si_bridges": 41, "oxygens_on_one_Si": 14, "O_O_bonds": 0}, "structure_from_the_learned_potentials": {"cell_angstrom": [10.5, 10.5, 28.0], "elements": "O O Si O O O O Si O O O Si O O O Si O Si Si O O O O O O O Si O Si Si O O O Si O O Si O Si O Si O O O O Si O O Si O Si O O O O Si O O Si O O Si Si O O Si Si O Si Si O O O O Hf O O O O O O O O O Hf Hf O Hf Hf O O Hf O Hf O O O Hf O Hf Hf O O O O O O Hf Hf O O O Hf Hf O O Hf O Hf O O Hf O O O Hf O O O O Hf Hf O Hf O O O Hf O O O O Hf Hf Mg O O Sr O O Mg Mg O Mg Sr Mg O O O Mg", "tags": "1000100110000110010010110010011010101111100110011111001110000100111100112212111222122212111221121121212122212211121212112222122111122211211121211111111111111111", "positions_angstrom": [[6.381, 9.284, 9.718], [10.329, 9.98, 5.338], [3.38, 1.358, 6.041], [6.757, 5.049, 8.235], [0.733, 9.226, 9.774], [6.169, 8.656, 5.537], [4.841, 9.188, 7.72], [1.961, 6.613, 12.569], [5.12, 5.613, 13.373], [3.032, 5.545, 5.112], [8.821, 7.913, 5.414], [7.364, 7.682, 6.081], [7.902, 3.769, 6.266], [8.28, 7.795, 10.494], [3.146, 2.015, 10.236], [0.332, 0.782, 6.156], [10.494, 8.426, 7.446], [4.182, 2.097, 9.027], [10.331, 9.633, 8.535], [9.469, 2.91, 8.262], [9.258, 4.139, 10.681], [4.723, 3.605, 8.862], [5.296, 5.754, 10.454], [5.389, 0.984, 9.275], [10.488, 4.592, 6.558], [1.016, 7.548, 5.147], [10.265, 3.475, 9.613], [3.54, 8.05, 5.775], [9.413, 3.357, 6.701], [5.288, 0.395, 13.7], [7.86, 4.18, 13.052], [0.295, 0.471, 7.759], [0.597, 2.337, 10.457], [10.304, 8.426, 5.816], [3.002, 5.758, 11.649], [1.853, 0.997, 5.72], [1.04, 9.291, 11.333], [4.777, 7.701, 12.218], [2.823, 2.106, 14.165], [8.084, 1.961, 11.664], [1.915, 1.809, 11.247], [9.912, 2.078, 5.834], [6.963, 6.157, 5.777], [6.71, 3.672, 10.559], [0.829, 4.584, 9.031], [3.625, 4.202, 5.879], [1.872, 6.428, 7.278], [2.078, 8.201, 11.933], [7.712, 8.554, 9.141], [3.678, 9.55, 10.02], [5.877, 4.557, 9.525], [1.699, 0.232, 11.675], [3.558, 1.579, 7.648], [3.666, 2.724, 5.189], [4.448, 1.722, 14.239], [4.936, 9.841, 9.167], [2.696, 6.721, 14.005], [4.324, 0.111, 5.574], [2.386, 6.914, 5.794], [5.187, 4.408, 6.246], [7.48, 7.823, 7.68], [8.522, 8.586, 11.942], [4.714, 9.126, 6.118], [2.556, 3.998, 7.102], [7.891, 10.028, 11.988], [7.996, 3.563, 11.585], [4.608, 6.112, 11.891], [2.315, 2.514, 12.648], [6.7, 4.818, 6.623], [1.29, 4.928, 7.514], [8.277, 7.859, 13.365], [8.764, 9.782, 8.907], [6.403, 5.682, 22.823], [1.152, 8.436, 21.063], [2.793, 3.544, 17.131], [1.144, 5.708, 20.871], [8.06, 9.141, 17.254], [2.771, 3.405, 15.114], [9.889, 4.347, 19.213], [4.656, 8.438, 21.051], [4.655, 0.462, 20.866], [6.403, 0.432, 22.818], [9.697, 9.634, 15.214], [2.9, 5.683, 22.817], [9.905, 9.556, 21.36], [8.151, 1.718, 22.456], [9.596, 2.003, 14.546], [8.151, 6.967, 22.453], [0.981, 0.601, 18.711], [9.99, 9.688, 19.238], [1.307, 4.965, 16.908], [4.652, 1.72, 22.449], [4.651, 3.186, 21.06], [4.937, 0.796, 18.76], [6.385, 4.357, 19.249], [9.902, 8.12, 22.888], [8.04, 4.533, 16.507], [8.15, 0.224, 18.679], [6.4, 8.123, 22.875], [4.836, 5.552, 18.68], [4.652, 6.972, 22.444], [4.35, 7.536, 18.485], [6.4, 2.873, 22.884], [6.729, 1.532, 18.378], [1.148, 3.183, 21.06], [9.9, 5.678, 22.823], [8.158, 8.432, 21.062], [10.097, 8.345, 17.162], [9.898, 4.302, 21.353], [9.899, 2.871, 22.88], [0.066, 7.164, 15.652], [10.178, 8.94, 12.14], [8.12, 5.114, 18.334], [2.899, 4.304, 21.353], [1.446, 7.5, 18.055], [2.906, 8.122, 22.874], [2.993, 8.774, 17.613], [9.906, 0.43, 22.832], [0.141, 0.893, 15.73], [2.824, 4.731, 19.102], [2.9, 2.872, 22.88], [2.905, 9.555, 21.349], [8.158, 0.457, 20.875], [4.654, 5.707, 20.867], [1.164, 9.822, 17.107], [1.151, 1.719, 22.452], [2.907, 0.431, 22.817], [3.944, 2.301, 18.166], [6.656, 6.568, 18.147], [9.526, 6.693, 18.216], [4.615, 7.569, 14.347], [6.402, 4.304, 21.354], [8.149, 3.179, 21.06], [1.149, 6.969, 22.452], [6.419, 9.587, 19.248], [6.208, 7.953, 15.549], [8.15, 5.707, 20.871], [0.856, 5.676, 18.733], [4.431, 4.829, 16.876], [2.825, 10.154, 19.184], [1.148, 0.46, 20.871], [9.622, 1.064, 17.601], [6.409, 9.555, 21.349], [6.126, 8.361, 17.558], [1.912, 6.484, 15.783], [4.38, 9.553, 13.976], [1.395, 2.018, 17.361], [9.685, 4.524, 14.622], [3.423, 7.771, 15.991], [4.711, 9.931, 17.273], [10.187, 7.878, 13.914], [8.381, 1.041, 13.317], [6.772, 0.362, 14.373], [3.921, 9.409, 11.887], [6.034, 4.003, 14.98], [7.7, 9.126, 14.917], [5.236, 0.466, 12.09], [1.878, 0.928, 14.715], [0.444, 6.267, 12.889], [6.775, 0.698, 10.904]]}, "structure_after_r2SCAN": {"cell_angstrom": [10.5, 10.5, 28.0], "elements": "O O Si O O O O Si O O O Si O O O Si O Si Si O O O O O O O Si O Si Si O O O Si O O Si O Si O Si O O O O Si O O Si O Si O O O O Si O O Si O O Si Si O O Si Si O Si Si O O O O Hf O O O O O O O O O Hf Hf O Hf Hf O O Hf O Hf O O O Hf O Hf Hf O O O O O O Hf Hf O O O Hf Hf O O Hf O Hf O O Hf O O O Hf O O O O Hf Hf O Hf O O O Hf O O O O Hf Hf Mg O O Sr O O Mg Mg O Mg Sr Mg O O O Mg", "tags": "1000100110000110010010110010011010101111100110011111001110000100111100112212111222122212111221121121212122212211121212112222122111122211211121211111111111111111", "positions_angstrom": [[6.377, 9.277, 9.707], [10.329, 9.98, 5.338], [3.38, 1.358, 6.041], [6.757, 5.049, 8.235], [0.752, 9.206, 9.74], [6.169, 8.656, 5.537], [4.841, 9.188, 7.72], [1.936, 6.564, 12.399], [5.091, 5.566, 13.21], [3.032, 5.545, 5.112], [8.821, 7.913, 5.414], [7.364, 7.682, 6.081], [7.902, 3.769, 6.266], [8.273, 7.739, 10.437], [3.137, 1.99, 10.195], [0.332, 0.782, 6.156], [10.494, 8.426, 7.446], [4.196, 2.093, 9.015], [10.331, 9.633, 8.535], [9.469, 2.91, 8.262], [9.241, 4.122, 10.665], [4.723, 3.605, 8.862], [5.32, 5.791, 10.343], [5.405, 0.981, 9.251], [10.488, 4.592, 6.558], [1.016, 7.548, 5.147], [10.262, 3.477, 9.6], [3.54, 8.05, 5.775], [9.413, 3.357, 6.701], [5.277, 0.322, 13.674], [7.853, 4.054, 13.03], [0.295, 0.471, 7.759], [0.587, 2.329, 10.426], [10.304, 8.426, 5.816], [2.985, 5.757, 11.447], [1.853, 0.997, 5.72], [1.021, 9.276, 11.299], [4.75, 7.687, 12.089], [2.805, 2.006, 14.08], [8.103, 1.889, 11.576], [1.905, 1.788, 11.191], [9.912, 2.078, 5.834], [6.963, 6.157, 5.777], [6.686, 3.656, 10.56], [0.821, 4.591, 9.029], [3.625, 4.202, 5.879], [1.872, 6.428, 7.278], [2.065, 8.191, 11.88], [7.706, 8.546, 9.127], [3.656, 9.594, 9.992], [5.886, 4.544, 9.502], [1.663, 0.222, 11.636], [3.558, 1.579, 7.648], [3.666, 2.724, 5.189], [4.433, 1.648, 14.213], [4.933, 9.844, 9.159], [2.664, 6.621, 13.835], [4.324, 0.111, 5.574], [2.386, 6.914, 5.794], [5.187, 4.408, 6.246], [7.48, 7.823, 7.68], [8.51, 8.506, 11.889], [4.714, 9.126, 6.118], [2.556, 3.998, 7.102], [7.847, 9.933, 11.974], [7.993, 3.492, 11.541], [4.578, 6.11, 11.744], [2.338, 2.487, 12.58], [6.7, 4.818, 6.623], [1.29, 4.928, 7.514], [8.28, 7.72, 13.273], [8.764, 9.78, 8.918], [6.385, 5.411, 22.64], [1.134, 8.165, 20.879], [2.755, 3.323, 17.042], [1.126, 5.437, 20.688], [8.04, 8.907, 17.07], [2.658, 3.296, 15.018], [9.87, 4.103, 19.037], [4.638, 8.167, 20.868], [4.637, 0.192, 20.682], [6.385, 0.161, 22.635], [9.71, 9.446, 15.077], [2.882, 5.412, 22.634], [9.887, 9.285, 21.177], [8.133, 1.448, 22.272], [9.628, 1.86, 14.437], [8.133, 6.697, 22.27], [0.978, 0.346, 18.539], [9.981, 9.431, 19.048], [1.26, 4.741, 16.768], [4.634, 1.45, 22.266], [4.633, 2.916, 20.877], [4.904, 0.528, 18.584], [6.377, 4.107, 19.073], [9.884, 7.85, 22.704], [8.059, 4.362, 16.352], [8.125, -0.016, 18.494], [6.382, 7.852, 22.691], [4.83, 5.318, 18.524], [4.634, 6.702, 22.261], [4.331, 7.288, 18.328], [6.382, 2.602, 22.701], [6.69, 1.262, 18.182], [1.13, 2.913, 20.876], [9.882, 5.408, 22.64], [8.14, 8.162, 20.879], [10.09, 8.126, 17.009], [9.88, 4.032, 21.17], [9.881, 2.6, 22.697], [0.062, 6.931, 15.503], [10.152, 8.911, 12.078], [8.106, 4.896, 18.187], [2.881, 4.033, 21.17], [1.416, 7.277, 17.908], [2.888, 7.851, 22.691], [2.974, 8.522, 17.454], [9.888, 0.159, 22.648], [0.154, 0.708, 15.586], [2.794, 4.481, 18.935], [2.882, 2.601, 22.696], [2.887, 9.284, 21.166], [8.14, 0.186, 20.692], [4.636, 5.437, 20.684], [1.177, 9.594, 16.924], [1.133, 1.448, 22.268], [2.889, 0.16, 22.633], [3.835, 2.007, 18.075], [6.625, 6.32, 17.957], [9.505, 6.475, 18.064], [4.593, 7.467, 14.204], [6.384, 4.033, 21.171], [8.131, 2.908, 20.877], [1.131, 6.699, 22.268], [6.408, 9.326, 19.07], [6.201, 7.765, 15.382], [8.132, 5.436, 20.688], [0.817, 5.462, 18.574], [4.424, 4.541, 16.75], [2.813, 9.875, 19.028], [1.13, 0.19, 20.688], [9.612, 0.815, 17.448], [6.391, 9.285, 21.166], [6.102, 8.117, 17.388], [1.913, 6.23, 15.607], [4.369, 9.474, 13.917], [1.349, 1.781, 17.186], [9.736, 4.384, 14.546], [3.438, 7.487, 15.87], [4.684, 9.681, 17.091], [10.192, 7.747, 13.802], [8.364, 0.957, 13.244], [6.76, 0.271, 14.34], [3.892, 9.406, 11.848], [6.052, 3.941, 14.838], [7.695, 8.99, 14.813], [5.236, 0.441, 12.065], [1.89, 0.778, 14.563], [0.42, 6.196, 12.682], [6.772, 0.63, 10.87]]}, "run_times": ["melt and quench of 2 cells with the learned potential PET-MAD, 64 runs (160 atoms): 2,382 to 5,599 s each on 4 vCPUs (AMD EPYC, Intel Xeon).", "r²SCAN relaxation, 128 runs (160 atoms): 110 to 929 s each on 16 vCPUs (AMD EPYC, Intel Xeon).", "HSE06 single point, 4 runs (160 atoms): 426 to 671 s each on 16 vCPUs (AMD EPYC)."]}